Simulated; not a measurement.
{"formula": "Cu2CdGeTe2S2", "space_group": "C2", "property": "effective masses", "method": {"name": "r²SCAN without spin–orbit coupling or phonons, as the bare bands' conductivity masses, averaged over each edge's carriers at 300 K", "program": "The DFT code and BoltzTraP2 26.3.1"}, "notes": ["A carrier's mass is the harmonic mean over directions.", "The distance to the next band is the least at one k-point, among the states within 0.1 eV of the edge.", "A density-of-states mass gives the effective density of states at 300 K, and can lie under the conductivity mass where a band isn't parabolic.", "Spin–orbit coupling on its heavy atoms can change the masses markedly.", "The remaining notes are on the crystal's structure and ground state.", "The ground state's two gaps alone don't show whether spin–orbit coupling has inverted the bands.", "r²SCAN puts Cu's and Ag's filled d levels too high, so such a compound's gap is typically 0.6 to 1.1 eV too narrow, and can close."], "caution": "Some of these results are doubtful; see the notes after them.", "structure": {"cell": {"a": 12.505, "b": 5.831, "c": 5.839, "beta": 116.08}, "sites": [["Cu", "4c", 0.2502, 0, 0.3031], ["Cd", "2a", 0, 0.479, 0], ["Ge", "2b", 0, 0.0397, 0.5], ["Te", "4c", 0.142, 0.7794, 0.8721], ["S", "4c", 0.1306, 0.2427, 0.3984]], "relaxed_in": "r²SCAN", "starting_structure": "a calculated one from the Open Quantum Materials Database"}, "values": {"electron_mass_mₑ": 0.11, "electron_masses_by_direction_mₑ": {"normal to the bc plane": 0.094, "along b": 0.11, "along c": 0.12}, "electron_density_of_states_mass_mₑ": 0.096, "effective_density_of_conduction_states_at_300_K_per_cm3": 7.4e+17, "conduction_bottom_at": "Γ", "distance_to_the_next_conduction_band_eV": 1.38, "hole_mass_mₑ": 0.54, "hole_masses_by_direction_mₑ": {"at 21° from the normal to the ab plane": 0.3, "along b": 0.58, "at 21° from a": 1.9}, "hole_density_of_states_mass_mₑ": 0.76, "effective_density_of_valence_states_at_300_K_per_cm3": 1.7e+19, "valence_top_at": "Γ", "distance_to_the_next_valence_band_eV": 0.04}, "ground_state": {"method": "r²SCAN", "program": "dft", "energy_above_hull_meV_per_atom": 41, "magnetic_order": "none"}, "notes_on_the_results": {"notes": ["The gap of these bands, 0.41 eV, is well under HSE06's with spin–orbit coupling, 0.96, so a light band's mass is probably too light."], "on_the_method": {"known_error": "These bands' gap is far from HSE06's, which our tests don't cover, and a light band's mass can then be off by a factor of two or more."}}, "run_times": {"this_property": ["r²SCAN single point with band energies (8 atoms, 128 k-points, bands at 86 k-points): 30 s on 4 vCPUs (AMD EPYC).", "r²SCAN single point with band energies, 4 runs (8 atoms, 128 k-points): from 15 s (bands at 320 k-points) to 20 s (bands at 292 k-points) on 16 vCPUs (AMD EPYC), summing to 71 s.", "BoltzTraP2, band interpolation and Boltzmann transport (8 atoms, 4 bands, 604 irreducible k-points): 6 s on 4 vCPUs (AMD EPYC).", "Together these used 21 vCPU-minutes."]}}